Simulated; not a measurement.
{"formula": "YGe", "space_group": "I4_1/amd", "property": "electric field gradients and quadrupole couplings", "method": {"name": "r²SCAN", "program": "dft", "known_error": "In our tests on 74 crystals, none a known magnet or with a U, 83 quadrupole couplings lay typically 10% from the measured ones, but small ones can be far off, and in four salts with nearly degenerate d orbitals Fe's Mössbauer splittings were mostly 1.6 to 3 times too large."}, "notes": ["The gradients are for atoms at rest. Vzz is the tensor's principal value of largest size. A coupling is the size of eQVzz/h, for the isotope's tabulated quadrupole moment Q (Stone, IAEA, INDC(NDS)-0833, 2021).", "The gradients are those of the magnetic state, whose order, uneven filling of the orbitals or slight distortion can give a site a gradient or an asymmetry that the structure's symmetry forbids. Where it makes a site's atoms differ, the largest is given. An NQR line leaves out the hyperfine field of that order, which would split it."], "caution": "Some of these results are doubtful; see the notes after them.", "values": {"sites": {"Y": {"Vzz_1e21_V_per_m2": -1.71, "asymmetry": 0.27}, "Ge": {"Vzz_1e21_V_per_m2": -11.0, "asymmetry": 0.08, "Vzz_axis": "at right angles to c", "isotope": "73Ge", "quadrupole_coupling_size_MHz": 52.2, "highest_NQR_line_MHz": 8.7}}}, "structure": {"origin_choice": 2, "cell": {"a": 4.117, "c": 21.561}, "sites": [["Y", "8e", 0, 0.25, 0.0691], ["Ge", "8e", 0, 0.25, 0.2073]], "relaxed_in": "r²SCAN", "starting_structure": "a calculated one from the Alexandria database"}, "ground_state": {"method": "r²SCAN", "program": "dft", "energy_above_hull_meV_per_atom": 29, "magnetic_order": "ferromagnetic", "kind_of_order_is_decided_in_this_method": false}, "notes_on_the_results": {"notes": ["Among the atoms of Ge, Vzz lies along 2 different directions.", "By Löwdin's projections, Ge's p orbital along the axis of Vzz holds 1.16 electrons, and the two across it 0.95 each on average. These counts move charge from anions to cations, so they compare only between sites with like neighbours, and to about 0.03 electron. In our tests such counts followed large changes of a gradient, but not always those of about 10%.", "At Y, a coarser mesh of k-points may change the gradient by up to a quarter, or by 0.04 × 10²¹ V/m² where it is small.", "The remaining notes are on the crystal's structure and ground state.", "The crystal lies 29 meV per atom above another structure of this formula, one from the Materials Project in space group Cmcm.", "The magnetic order is undecided, since the lowest states are too close to rank with confidence. DFT often gives a metal weak moments that the real one lacks, so this one's may not be real."]}, "run_times": {"this_property": ["r²SCAN single point with electric field gradients, 2 runs (8 atoms, spin-polarised): 31 s (1,024 k-points) and 57 s (2,304 k-points) on 16 vCPUs (AMD EPYC).", "r²SCAN single point (8 atoms, 576 k-points, spin-polarised): 54 s on 4 vCPUs (AMD EPYC).", "Together these used 27 vCPU-minutes."]}}